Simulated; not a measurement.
{"formula": "SrAg2ZnF8", "space_group": "P-1", "property": "Bader charges", "method": {"name": "r²SCAN, with Bader's analysis of the density", "program": "our DFT code", "known_error": "In our tests on over 100 crystals, our DFT code's and VASP's mean charges of an element differed by 0.01 e in the median, and by about 0.3 e at most, in perchlorates, where our DFT code's match a calculation with all the electrons."}, "notes": ["Sites are numbered by element in the order of the structure's list, and are given only where an element's atoms differ by 0.05 e or more.", "A Bader charge is not an oxidation state: in a salt it's usually smaller, and in an alloy it also counts how the atoms share the space.", "Our own script averages the atoms' charges, and gives any maximum of the density on a bond between two like atoms of a non-metal or metalloid to those atoms.", "The remaining notes are on the crystal's structure and ground state.", "r²SCAN can choose the wrong magnetic order, or give one to a crystal that really has none."], "caution": "The crystal's structure or ground state is in some doubt; see the notes after the results.", "values": {"mean_charges_e": {"Ag": 1.25, "Sr": 1.74, "Zn": 1.54, "F": -0.72}, "charges_of_unlike_sites_e": {"F1": -0.73, "F2": -0.74, "F3": -0.69, "F4": -0.75}, "mean_basin_volumes_Å3": {"Ag": 16.0, "Sr": 16.8, "Zn": 8.9, "F": 13.9}}, "structure": {"cell": {"a": 4.373, "b": 5.242, "c": 7.431, "alpha": 84.18, "beta": 90.22, "gamma": 87.61}, "sites": [["Ag", "2i", 0.4755, 0.4891, 0.2697], ["Sr", "1a", 0, 0, 0], ["Zn", "1b", 0, 0, 0.5], ["F", "2i", 0.1198, 0.7671, 0.3007], ["F", "2i", 0.1343, 0.766, 0.7356], ["F", "2i", 0.3532, 0.2307, 0.4852], ["F", "2i", 0.4443, 0.2599, 0.9619]], "relaxed_in": "r²SCAN", "starting_structure": "a calculated one from the Alexandria database"}, "ground_state": {"method": "r²SCAN", "program": "our DFT code", "energy_above_hull_meV_per_atom": 60, "magnetic_order": "antiferromagnetic"}, "notes_on_the_results": {"notes": ["The remaining notes are on the crystal's structure and ground state.", "Without a U, the gap in r²SCAN of a compound with moments on an open d shell can be several times too narrow."]}, "run_times": {"this_property": ["Our DFT code, r²SCAN single point with Bader charges (24 atoms, 120 k-points, spin-polarised): 42 s on 16 vCPUs (AMD EPYC)."]}}